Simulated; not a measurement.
{"series": "Loss of thf from MF3(thf) as a neutral molecule, in the gas", "what_changes": "the central atom, M", "about": "These values are gathered from the members' own records, and the series may have further members that aren't given here. A pair of members is compared in the methods that have both. The methods disagree on it if two put it in opposite orders, each by more than any stated margin, and it's otherwise too close to tell if one is within that margin. Signs are counted likewise. A percentage is null where the mean size is within the margin. Agreement between methods doesn't show that they're right.", "quantities": [{"quantity": "the reaction's enthalpy at 298 K, in kJ/mol", "methods_and_checks": ["Single points, in Gaussian bases, on PBE0-D3(BJ) structures, with shared vibrational and spin–orbit terms. CCSD(T) is in a triple-zeta basis, with MP2's correction to quadruple zeta. A member may never have been made. The check that follows covers only the members that are marked as within it. On 25 measured binding enthalpies of neutral ligands (mostly CO on transition metals, and amines and ethers on group 13), ωB97M-V is off by a mean of 13 kJ/mol (12%), and misses the marks that were set beforehand."], "members": [{"member": "BF3(thf)", "note": "It's within the check.", "ωB97M-V": 72.4, "PBE0-D3(BJ)": 65.7, "r²SCAN-D4": 72.6, "ωB97M(2)": 70.9, "CCSD(T)": 71.4}, {"member": "AlF3(thf)", "note": "It's within the check.", "ωB97M-V": 161.2, "PBE0-D3(BJ)": 157.0, "r²SCAN-D4": 163.4, "ωB97M(2)": 159.5, "CCSD(T)": 160.9}, {"member": "GaF3(thf)", "note": "It's within the check.", "ωB97M-V": 136.1, "PBE0-D3(BJ)": 130.1, "r²SCAN-D4": 137.7, "ωB97M(2)": 137.3, "CCSD(T)": 141.4}, {"member": "InF3(thf)", "note": "It's within the check.", "ωB97M-V": 126.8, "PBE0-D3(BJ)": 120.0, "r²SCAN-D4": 125.3, "ωB97M(2)": 128.7, "CCSD(T)": 130.7}], "agreement": {"margin": 4.0, "all methods": {"on_each_member's_sign": {"agree": 4, "disagree": 0}, "on_each_pair's_order": {"agree": 6, "disagree": 0}}, "PBE0-D3(BJ) against ωB97M-V": {"on_each_member's_sign": {"agree": 4, "disagree": 0}, "on_each_pair's_order": {"agree": 6, "disagree": 0}, "mean_difference": -5.92, "mean_absolute_difference_as_percent_of_the_mean_size": 4.8, "mean_absolute_difference_in_changes_between_members_as_percent_of_their_mean_size": 3.1}, "r²SCAN-D4 against ωB97M-V": {"on_each_member's_sign": {"agree": 4, "disagree": 0}, "on_each_pair's_order": {"agree": 6, "disagree": 0}, "mean_difference": 0.625, "mean_absolute_difference_as_percent_of_the_mean_size": 1.1, "mean_absolute_difference_in_changes_between_members_as_percent_of_their_mean_size": 4.5}, "ωB97M(2) against ωB97M-V": {"on_each_member's_sign": {"agree": 4, "disagree": 0}, "on_each_pair's_order": {"agree": 6, "disagree": 0}, "mean_difference": -0.025, "mean_absolute_difference_as_percent_of_the_mean_size": 1.3, "mean_absolute_difference_in_changes_between_members_as_percent_of_their_mean_size": 4.9}, "CCSD(T) against ωB97M-V": {"on_each_member's_sign": {"agree": 4, "disagree": 0}, "on_each_pair's_order": {"agree": 6, "disagree": 0}, "mean_difference": 1.98, "mean_absolute_difference_as_percent_of_the_mean_size": 2.1, "mean_absolute_difference_in_changes_between_members_as_percent_of_their_mean_size": 8.4}}}, {"quantity": "the length of the bond that breaks, in Å", "methods_and_checks": ["Relaxed in PBE0-D3(BJ), in the DFT code. On 33 measured gas-phase bond lengths, PBE0-D3(BJ) is off by a mean of 0.009 Å (0.5%), and passes the marks that were set beforehand."], "members": [{"member": "BF3(thf)", "PBE0-D3(BJ)": 1.64}, {"member": "AlF3(thf)", "PBE0-D3(BJ)": 1.881}, {"member": "GaF3(thf)", "PBE0-D3(BJ)": 1.978}, {"member": "InF3(thf)", "PBE0-D3(BJ)": 2.2}]}]}